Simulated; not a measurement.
{"formula": "CaCo", "space_group": "R-3m", "property": "one free layer's structure and bands, and the energy to peel it off the crystal", "method": {"name": "r²SCAN+rVV10", "program": "dft", "known_error": "Layers with moments or a Hubbard U are all but untested against measurement, and in our tests of r²SCAN+rVV10 on others its exfoliation energies lay within the wide scatter of measurements for three crystals and 35% under the one measurement for a fourth, and of gapless layers only graphene has been compared, whose work function it put 0.3 eV too low."}, "notes": ["Energies are for each Å² that the layer has in the crystal.", "The layer's values leave out spin–orbit coupling.", "The free layer keeps the order of spins that it has within the crystal, though the crystal as a whole is antiferromagnetic, and no other was tried.", "r²SCAN can give a metal moments that the real one lacks, so the layer's may be false, and so may the bands that it has with them.", "The layer was relaxed with about 14 Å of vacuum between its images, keeping its symmetry, and wasn't tested for distortions or unstable vibrations. Its cell is converged to about 0.3% by its stress, with any steps made between relaxations in fixed cells.", "The space group and the ground state are the bulk crystal's, as are the sizes of the errors in the later notes, though their warnings about the method hold for the layer too.", "The remaining notes are on the crystal's structure and ground state.", "r²SCAN puts the magnetic metals Cr, Fe and Co too low in energy beside many of their compounds, so one that has been made can seem unstable, most of all where that element is among its competing phases.", "r²SCAN+rVV10 can give a metal moments that are too large, or that the real one lacks, and can choose the wrong order."], "caution": "Some of these results are doubtful; see the notes after them.", "structure": {"free_layer": {"layer_group_in_its_standard_setting": "p6/mmm", "cell": {"a": 3.94, "b": 3.94, "gamma": 120.0}, "columns": ["element", "x", "y", "height_Å", "moment_within_its_sphere_μB"], "atoms": [["Ca", 0.0, 0.0, -1.913, 0.07], ["Ca", 0.0, 0.0, 1.913, 0.07], ["Co", 0.3333, 0.6667, 0.0, -1.69], ["Co", 0.6667, 0.3333, 0.0, -1.69]], "relaxed_in": "r²SCAN+rVV10"}, "bulk_crystal": {"cell": {"a": 3.866, "c": 22.974}, "sites": [["Ca", "6c", 0, 0, 0.0879], ["Co", "6c", 0, 0, 0.333]], "relaxed_in": "r²SCAN+rVV10", "starting_structure": "a calculated one from the Alexandria database"}}, "values": {"exfoliation_energy_meV_per_Å2": 52.9, "exfoliation_energy_meV_per_atom": 171, "layer_band_gap_eV": 0.0, "layer_states_at_fermi_level_per_eV_per_atom": 0.53, "layer_work_function_eV": 2.97, "layer_magnetic_order": "ferromagnetic", "layer_net_moment_μB_per_formula_unit": 1.57, "layer_thickness_between_outermost_nuclei_Å": 3.83, "layer_strain_when_freed_percent": 1.9, "layer_spacing_in_the_crystal_Å": 7.66, "shortest_contact_between_layers_Å": 4.25}, "ground_state": {"method": "r²SCAN+rVV10", "program": "dft", "energy_above_hull_meV_per_atom": 114, "magnetic_order": "antiferromagnetic"}, "notes_on_the_results": {"notes": ["Those differ slightly, which adds to the error of any difference between the runs, and can by itself fail a check.", "The shortest contact between the crystal's layers is Ca–Ca, which may be partly a chemical bond, unlike those in the van der Waals crystals of our tests.", "The remaining notes are on the crystal's structure and ground state.", "Against the structure on which the magnetic orders were first compared, the lowest one's relaxation strains the crystal by up to 2.9%."]}, "run_times": {"this_property": ["r²SCAN+rVV10 single point, 2 runs (8 atoms, 980 k-points, spin-polarised): 26 to 89 s each on 16 vCPUs (AMD EPYC).", "r²SCAN+rVV10 single point, 2 runs (4 atoms, 196 k-points, spin-polarised, cell with vacuum): 28 to 32 s each on 4 vCPUs (AMD EPYC).", "r²SCAN+rVV10 relaxation in a fixed cell, 3 runs (4 atoms, 196 k-points, spin-polarised, cell with vacuum, 4 steps): 26 to 40 s each on 16 vCPUs (AMD EPYC), summing to 1.7 min.", "r²SCAN+rVV10 single point with band energies (4 atoms, 196 k-points, bands at 114 k-points, spin-polarised, cell with vacuum): 21 s on 16 vCPUs (AMD EPYC).", "Together these used 67 vCPU-minutes."]}}